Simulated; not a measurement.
{"material": "P-6m2 ZrTe(10-10) on Fm-3m VN(100)", "family": "joints between two conductors", "design": {"substrate": "VN", "film": "ZrTe", "fit": 1}, "method": "One abrupt interface between two stoichiometric slabs in vacuum, at 0 K, with the film strained to the substrate. Indices are on the axes of each space group's standard setting. Each crystal was relaxed beforehand in r²SCAN+rVV10 in VASP. The learned potential PET-MAD ranked its faces and endings, and with D3 chose the arrangement, and but for magnetic metals and some other magnets set the film's thinning and inner displacements and each slab's far face, which DFT holds as they are. r²SCAN+rVV10 in our DFT code (PAW, 480 eV, dipole correction) relaxed up to 6 Å on each side of the interface, and the same atoms of each slab alone, for up to three pairs of endings. The values are those of the pair with the highest work of separation less the cost of its two cuts, which is the potential's less what the bare slabs gain in DFT.", "check_against_measurements": {"summary": "The works were compared with published values for 30 pairs. The 6 pairs of solid elements, whose values rest on estimated surface energies, were 0.27 J/m² off (root mean square), but the 24 of a metal on a carbide, nitride or boride, mostly measured as liquid drops and then raised by 28% (the median by which the solid metals' calculated surface energies exceed their liquids' measured surface tensions), were 1.3 J/m² too high on average, and their differences hardly beat predicting none (1.15 against 1.26 J/m²). The work functions of 41 faces, nearly all of elements, were 0.31 eV off, and 0.11 eV too low on average. Works between other compounds, and the distance, are unchecked. About a fifth of the library was added after this comparison: most of its magnets, ordered alloys and semimetals, every crystal of over 24 atoms, and those with Pr, Nd or a noble gas.", "properties": {"work of separation": {"bar": "missed, with an error in a change of 1.18 J/m², against a bar of 0.45 and 1.44 for predicting no change", "least_change_taken_as_resolved": "1.45 J/m²"}, "contact potential": {"bar": "missed, with an error in a change of 0.41 eV, against a bar of 0.30 and 0.82 for predicting no change", "least_change_taken_as_resolved": "0.45 eV"}}}, "warnings": ["VN is taken to have no magnetic order, and so has no spin here, whether or not r²SCAN would give it a moment.", "Nothing tests how far the two crystals would react in time, or whether this interface could be grown. Other faces, endings or oxygen contents can give very different values."], "substrate": {"formula": "VN", "space_group": "Fm-3m", "lattice_lengths_A": [4.099, 4.099, 4.099], "face": "(100)", "cells_in_the_ending": 1, "outer_planes_before_relaxing": "VN, VN at 2.0 Å", "on_the_relaxed_bare_face": "each element's outermost atom lies at a depth of 0.0 Å for N and 0.3 Å for V", "bare_work_function_eV": 3.76}, "film": {"formula": "ZrTe", "space_group": "P-6m2", "lattice_lengths_A": [3.785, 3.785, 3.873], "face": "(10-10)", "cells_in_the_ending": 1, "outer_planes_before_relaxing": "Te, Zr at 1.1 Å", "on_the_relaxed_bare_face": "each element's outermost atom lies at a depth of 0.0 Å for Te and 1.2 Å for Zr", "note": "The lattice lengths are the unstrained crystal's, and the bare levels the strained film's.", "bare_work_function_eV": 4.64}, "fit": "5 cells of ZrTe(10-10) on 9 of VN(100), with [1-21-6] along [011], in 75.6 Å² and 148 atoms; the film is strained by +2.7% and +0.4% in the plane and −1.2% along its normal", "values": {"work_of_separation_J_per_m2": 0.59, "shortest_distance_across_A": 3.1, "contact_potential_eV": 0.89}, "standard_errors": {}, "definitions": {"work_of_separation_J_per_m2": "The energy to part the interface into two relaxed slabs, with the film still strained.", "shortest_distance_across_A": "The shortest distance between an atom of the substrate and one of the film.", "contact_potential_eV": "The film's work function less the substrate's, on the bare faces that join."}, "search": ["the learned potential PET-MAD, with D3's dispersion, relaxed 32 placings, and has a work of separation of 0.85 J/m² for this one", "VN ends, before relaxing and in one cell of its face, in VN, VN at 2.0 Å", "ZrTe ends, before relaxing and in one cell of its face, in Te, Zr at 1.1 Å"], "other_endings": [], "bonding": "shortest distance across 3.10 Å (Te–V, the film's atom first); contacts within 1.17 times their covalent radii and 0.7 Å of both atoms' shortest: Te–V 5.3 per nm² at 3.10–3.15 Å", "structure": {"cell_A": [[8.696, 0.0, 0.0], [0.0, 8.696, 0.0], [0.0, 0.0, 38.4]], "symbols": "V N V N V N V N V N V N V N V N V N V N V N V N V N V N V N V N V N V N V N V N V N V N V N V N V N V N V N V N V N V N V N V N V N V N V N V N V N V N V N V N V N V N V N V N V N V N V N V N V N V N V N V N V N V N Zr Te Zr Te Zr Te Zr Te Zr Te Zr Te Zr Te Zr Te Zr Te Zr Te Zr Te Zr Te Zr Te Zr Te Zr Te Zr Te Zr Te Zr Te Zr Te Zr Te", "substrate_atoms": 108, "positions_from_the_learned_potential_A": [[1.45, 1.45, 7.6], [0.0, 2.9, 7.36], [0.0, 8.69, 9.41], [1.45, 1.45, 9.52], [1.45, 1.45, 11.55], [0.0, 0.0, 11.55], [8.57, 0.09, 13.53], [1.42, 1.55, 13.6], [1.39, 1.6, 15.73], [0.02, 0.01, 15.61], [0.03, 0.18, 17.51], [1.45, 1.48, 17.78], [1.45, 4.35, 7.6], [0.0, 5.8, 7.36], [0.0, 2.9, 9.41], [1.45, 4.35, 9.52], [1.45, 4.35, 11.55], [-0.0, 2.9, 11.55], [8.69, 3.17, 13.46], [1.54, 4.35, 13.62], [1.48, 4.28, 15.76], [8.66, 3.03, 15.58], [0.02, 2.92, 17.54], [1.44, 4.45, 17.7], [1.45, 7.25, 7.6], [0.0, 0.0, 7.36], [0.0, 5.79, 9.41], [1.45, 7.24, 9.52], [1.45, 7.25, 11.55], [-0.0, 5.8, 11.55], [0.14, 5.81, 13.5], [1.47, 7.38, 13.58], [1.58, 7.33, 15.71], [0.07, 5.85, 15.63], [8.62, 5.86, 17.62], [1.49, 7.32, 17.67], [4.35, 1.45, 7.6], [2.9, 2.9, 7.36], [2.9, 8.69, 9.41], [4.35, 1.45, 9.52], [4.35, 1.45, 11.55], [2.9, -0.0, 11.55], [2.89, 0.26, 13.47], [4.43, 1.45, 13.62], [4.34, 1.42, 15.76], [2.85, 0.14, 15.61], [3.04, 8.69, 17.63], [4.39, 1.52, 17.73], [4.35, 4.35, 7.6], [2.9, 5.8, 7.36], [2.9, 2.9, 9.41], [4.35, 4.35, 9.52], [4.35, 4.35, 11.55], [2.9, 2.9, 11.55], [3.04, 2.91, 13.5], [4.36, 4.48, 13.6], [4.48, 4.44, 15.72], [2.96, 2.95, 15.63], [2.74, 2.94, 17.63], [4.31, 4.37, 17.7], [4.35, 7.25, 7.6], [2.9, 0.0, 7.36], [2.9, 5.79, 9.41], [4.35, 7.24, 9.52], [4.35, 7.25, 11.55], [2.9, 5.8, 11.55], [2.78, 5.9, 13.51], [4.31, 7.35, 13.6], [4.26, 7.42, 15.72], [2.91, 5.83, 15.61], [2.95, 5.92, 17.51], [4.41, 7.24, 17.74], [7.25, 1.45, 7.6], [5.8, 2.9, 7.36], [5.8, 8.69, 9.41], [7.25, 1.45, 9.52], [7.25, 1.45, 11.55], [5.8, -0.0, 11.55], [5.93, 8.69, 13.49], [7.26, 1.58, 13.57], [7.41, 1.52, 15.62], [5.85, 0.05, 15.6], [5.76, 8.69, 17.51], [7.24, 1.5, 17.58], [7.25, 4.35, 7.6], [5.8, 5.8, 7.36], [5.8, 2.9, 9.41], [7.25, 4.35, 9.52], [7.25, 4.35, 11.55], [5.8, 2.9, 11.55], [5.66, 3.0, 13.51], [7.21, 4.45, 13.61], [7.2, 4.52, 15.75], [5.82, 2.94, 15.6], [5.78, 3.02, 17.51], [7.28, 4.36, 17.79], [7.25, 7.25, 7.6], [5.8, 0.0, 7.36], [5.8, 5.79, 9.41], [7.25, 7.24, 9.52], [7.25, 7.25, 11.55], [5.8, 5.8, 11.55], [5.79, 6.05, 13.47], [7.33, 7.24, 13.63], [7.25, 7.14, 15.76], [5.75, 5.92, 15.61], [5.85, 5.73, 17.64], [7.26, 7.33, 17.72], [2.03, 7.64, 31.04], [8.12, 8.5, 30.46], [2.91, 5.89, 28.24], [0.3, 6.76, 27.16], [2.03, 7.64, 24.98], [8.11, 8.49, 23.95], [2.9, 5.89, 21.77], [0.26, 6.68, 20.56], [7.25, 5.9, 31.04], [4.64, 6.77, 30.46], [8.13, 4.15, 28.24], [5.51, 5.02, 27.16], [7.25, 5.89, 24.99], [4.64, 6.76, 23.93], [8.15, 4.11, 21.79], [5.54, 5.11, 20.58], [3.77, 4.16, 31.04], [1.16, 5.03, 30.46], [4.65, 2.41, 28.24], [2.04, 3.28, 27.16], [3.78, 4.15, 24.98], [1.17, 5.02, 23.94], [4.67, 2.43, 21.79], [2.12, 3.26, 20.57], [0.29, 2.42, 31.04], [6.38, 3.29, 30.46], [1.17, 0.67, 28.24], [7.25, 1.54, 27.16], [0.3, 2.41, 24.98], [6.39, 3.29, 23.95], [1.13, 0.65, 21.79], [7.25, 1.55, 20.61], [5.51, 0.68, 31.04], [2.9, 1.55, 30.46], [6.39, 7.63, 28.24], [3.77, 8.5, 27.16], [5.51, 0.68, 24.98], [2.9, 1.54, 23.92], [6.36, 7.68, 21.79], [3.69, 8.52, 20.56]], "relaxed_positions_A": [[1.45, 1.45, 7.6], [0.0, 2.9, 7.36], [0.0, 8.69, 9.41], [1.45, 1.45, 9.52], [1.45, 1.45, 11.55], [0.0, 0.0, 11.55], [8.58, -0.06, 13.54], [1.46, 1.42, 13.59], [1.49, 1.37, 15.72], [0.01, -0.04, 15.62], [0.09, 0.13, 17.54], [1.48, 1.49, 17.76], [1.45, 4.35, 7.6], [0.0, 5.8, 7.36], [0.0, 2.9, 9.41], [1.45, 4.35, 9.52], [1.45, 4.35, 11.55], [0.0, 2.9, 11.55], [8.74, 3.04, 13.53], [1.56, 4.25, 13.65], [1.51, 4.23, 15.79], [8.73, 2.87, 15.62], [-0.05, 2.95, 17.54], [1.38, 4.43, 17.81], [1.45, 7.25, 7.6], [0.0, 0.0, 7.36], [0.0, 5.79, 9.41], [1.45, 7.24, 9.52], [1.45, 7.25, 11.55], [0.0, 5.8, 11.55], [0.13, 5.63, 13.48], [1.48, 7.24, 13.6], [1.41, 7.18, 15.75], [0.03, 5.74, 15.64], [8.81, 5.97, 17.63], [1.54, 7.34, 17.79], [4.35, 1.45, 7.6], [2.9, 2.9, 7.36], [2.9, 8.69, 9.41], [4.35, 1.45, 9.52], [4.35, 1.45, 11.55], [2.9, 0.0, 11.55], [2.96, 0.08, 13.52], [4.45, 1.33, 13.64], [4.33, 1.45, 15.75], [2.9, -0.03, 15.65], [3.12, 8.6, 17.65], [4.39, 1.37, 17.77], [4.35, 4.35, 7.6], [2.9, 5.8, 7.36], [2.9, 2.9, 9.41], [4.35, 4.35, 9.52], [4.35, 4.35, 11.55], [2.9, 2.9, 11.55], [3.06, 2.77, 13.48], [4.37, 4.37, 13.61], [4.45, 4.36, 15.75], [2.95, 2.87, 15.64], [2.72, 2.99, 17.64], [4.29, 4.23, 17.78], [4.35, 7.25, 7.6], [2.9, 0.0, 7.36], [2.9, 5.79, 9.41], [4.35, 7.24, 9.52], [4.35, 7.25, 11.55], [2.9, 5.8, 11.55], [2.8, 5.73, 13.54], [4.35, 7.22, 13.61], [4.33, 7.3, 15.76], [2.92, 5.77, 15.65], [2.9, 5.81, 17.56], [4.46, 7.13, 17.8], [7.25, 1.45, 7.6], [5.8, 2.9, 7.36], [5.8, 8.69, 9.41], [7.25, 1.45, 9.52], [7.25, 1.45, 11.55], [5.8, 0.0, 11.55], [5.97, 8.55, 13.5], [7.27, 1.48, 13.56], [7.27, 1.43, 15.61], [5.82, -0.02, 15.61], [5.91, 8.58, 17.53], [7.29, 1.41, 17.68], [7.25, 4.35, 7.6], [5.8, 5.8, 7.36], [5.8, 2.9, 9.41], [7.25, 4.35, 9.52], [7.25, 4.35, 11.55], [5.8, 2.9, 11.55], [5.65, 2.85, 13.53], [7.22, 4.33, 13.61], [7.28, 4.37, 15.73], [5.83, 2.88, 15.62], [5.8, 2.71, 17.55], [7.21, 4.31, 17.76], [7.25, 7.25, 7.6], [5.8, 0.0, 7.36], [5.8, 5.79, 9.41], [7.25, 7.24, 9.52], [7.25, 7.25, 11.55], [5.8, 5.8, 11.55], [5.84, 5.89, 13.51], [7.36, 7.12, 13.63], [7.26, 7.18, 15.75], [5.82, 5.81, 15.65], [5.72, 5.57, 17.65], [7.33, 7.22, 17.76], [2.0, 7.57, 31.16], [8.08, 8.44, 30.57], [2.87, 5.82, 28.36], [0.26, 6.69, 27.28], [2.0, 7.56, 25.1], [8.09, 8.42, 24.06], [2.87, 5.82, 21.89], [0.25, 6.63, 20.71], [7.22, 5.83, 31.16], [4.61, 6.7, 30.57], [8.09, 4.08, 28.36], [5.48, 4.95, 27.28], [7.22, 5.82, 25.1], [4.61, 6.69, 24.05], [8.1, 4.07, 21.91], [5.5, 5.01, 20.7], [3.74, 4.09, 31.16], [1.13, 4.96, 30.57], [4.61, 2.34, 28.36], [2.0, 3.21, 27.28], [3.74, 4.08, 25.1], [1.13, 4.95, 24.05], [4.62, 2.36, 21.91], [2.06, 3.2, 20.7], [0.26, 2.35, 31.16], [6.34, 3.22, 30.57], [1.13, 0.61, 28.36], [7.22, 1.47, 27.28], [0.26, 2.34, 25.1], [6.35, 3.22, 24.06], [1.11, 0.59, 21.91], [7.21, 1.48, 20.78], [5.48, 0.62, 31.16], [2.87, 1.48, 30.57], [6.35, 7.56, 28.36], [3.74, 8.43, 27.28], [5.48, 0.61, 25.1], [2.87, 1.47, 24.05], [6.34, 7.58, 21.91], [3.68, 8.44, 20.69]], "largest_force_eV_per_A": 0.067}, "run_times": ["structure search with the learned potential PET-MAD and D3 (148 atoms): 346 s on 16 vCPUs (AMD EPYC).", "r²SCAN+rVV10 relaxation of a slab in our DFT code, 5 runs (40 to 148 atoms): 52 to 1,718 s each on 16 vCPUs (AMD EPYC, Intel Xeon).", "r²SCAN+rVV10 single point of a slab in our DFT code, 3 runs (40 to 148 atoms): 33 to 403 s each on 16 vCPUs (AMD EPYC, Intel Xeon)."]}